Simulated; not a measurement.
{"formula": "EuUO3", "space_group": "Pnma", "property": "Bader charges", "method": {"name": "r²SCAN+U (U = 1 eV on uranium), with Bader's analysis of the density", "program": "our DFT code", "known_error": "In our tests on over 100 crystals, our DFT code's and VASP's mean charges of an element differed by 0.01 e in the median, and by about 0.3 e at most, in perchlorates, where our DFT code's match a calculation with all the electrons."}, "notes": ["A Bader charge is not an oxidation state: in a salt it's usually smaller, and in an alloy it also counts how the atoms share the space.", "Our own script averages the atoms' charges, and gives any maximum of the density on a bond between two like atoms of a non-metal or metalloid to those atoms.", "The values leave out spin–orbit coupling.", "The remaining notes are on the crystal's structure and ground state.", "r²SCAN can make the volume of a compound of divalent Eu 5% too small.", "The ground state's moments on uranium are the spins alone, without the orbital moments that spin–orbit coupling brings. The real moments on uranium, and their order, may be quite different, or they may vanish.", "r²SCAN puts europium's filled 4f states too high, so the real gap may be much wider than r²SCAN's.", "The ground state's two gaps alone don't show whether spin–orbit coupling has inverted the bands.", "With spin–orbit coupling a gap in r²SCAN+U is usually too narrow, unless the bands are inverted, so it needn't be nearer the real one than the gap without.", "r²SCAN+U can choose the wrong magnetic order, or give one to a crystal that really has none."], "structure": {"cell": {"a": 6.151, "b": 8.576, "c": 6.013}, "sites": [["Eu", "4c", 0.0494, 0.25, 0.4853], ["U", "4a", 0, 0, 0], ["O", "4c", 0.4473, 0.25, 0.6246], ["O", "8d", 0.1975, 0.5643, 0.6973]], "relaxed_in": "r²SCAN+U (U = 1 eV on uranium)", "starting_structure": "a calculated one from the Materials Project"}, "values": {"mean_charges_e": {"Eu": 1.61, "U": 2.49, "O": -1.37}, "mean_basin_volumes_Å3": {"Eu": 18.3, "U": 17.1, "O": 14.6}}, "ground_state": {"method": "r²SCAN+U", "program": "our DFT code", "energy_above_hull_meV_per_atom": 29, "magnetic_order": "ferromagnetic"}, "run_times": {"this_property": ["Our DFT code, r²SCAN+U single point with Bader charges (20 atoms, 144 k-points, spin-polarised): 2.9 min on 16 vCPUs (Intel Xeon)."]}}